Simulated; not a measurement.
{"material": "La₃Sn₇ on Ge(001)", "family": "metallic compounds on silicon and germanium", "design": {"semiconductor": "Ge", "face": "(001)", "contact": "La3Sn7"}, "name": "La₃Sn₇ on Ge(001)", "semiconductor": "Ge", "semiconductor_face": "(001)", "contact": "La3Sn7", "contact_structure": "relaxed from COD 1563210", "contact_space_group": "Cmmm", "spin": "none, so any magnetic order is left out", "terminating_element": null, "segregated_element": null, "method": "Periodic cells of alternating semiconductor and contact, each with two interfaces and its own orientation of the contact, which takes the strain. The learned potential PET-MAD chose each cell's endings and arrangement. Our DFT code then relaxed all but the semiconductor's middle in r²SCAN (PAW, 480 eV). A barrier joins r²SCAN's Fermi level to the bulk's HSE06 band edges through the electrostatic potential in that middle, with spin–orbit coupling in the valence edge. It and the interface energy are means of the cell's two interfaces. The interface energy is against the bulk semiconductor and the strained contact, whose strain energy is the learned potential's, at the chemical potentials given, and against the pure element for any added atoms. A relaxation has settled once its forces are under 0.12 eV/Å and the next step promises under 0.03 eV, or once they are under 0.35 eV/Å and two steps have gained under 0.03 eV.", "check_against_measurements": {"summary": "This method failed its comparison with measurements on such contacts. Against published barriers of 12 compound contacts on Si and Ge, half of them sputtered nitrides and most with one reading, it was 0.30 eV off (root mean square). The difference between two contacts was 0.36 eV off, which is worse than the 0.26 eV of predicting none, and had the right sign in only 7 of 18 pairs that differ by 0.2 eV or more. Three of the nitrides, including the worst miss, had an amorphous layer at the interface, which the calculation lacks, but it fails without them too. SiGe and interface energies are unchecked. So these values are this method's, and aren't known to be a real contact's.", "properties": {}}, "known_limit": "In the comparison with measurements, six of the seven contacts on Ge whose electron barriers were calculated under 0.35 eV measure 0.49 to 0.60 eV. So a low calculated electron barrier on Ge, or a high one for holes, is probably not a real contact's.", "notes": ["with one cell, the barrier is that of the arrangement found, and another search could give a different one", "every interface is clean and at 0 K; the search lets the outer 3 to 4 Å of each crystal mix, which for a reactive metal can take up most or all of the contact, as that may be only 11 Å thick", "the search is short and can miss the lowest arrangement, and the barriers have no image lowering or band bending", "the k-mesh is shifted to leave out the zone's centre, so states at a band's very edge aren't sampled; a negative barrier means that the Fermi level lies in the band, and its size is rough", "VASP supplied the band edges' small steps from the k-mesh to the true extrema, and the spin–orbit shift"], "electron_barrier_eV": 0.35, "hole_barrier_eV": 0.31, "hse06_band_gap_eV": 0.65, "interface_energy_J_per_m2": 0.15, "values_are": "means over the cells", "cells_without_a_result": 0, "barrier_standard_error_eV": 0.14, "barrier_standard_error_is": "from the 0.14 eV by which such a contact's cells usually scatter", "chemical_potentials_against_the_elements_eV": {"Ge": 0.0, "La": -1.26, "Sn": -0.54}, "cells": [{"contact_face": "(010)", "contact_strains_percent": [-2.1, -4.4], "area_angstrom2": 80.5, "formula": "Ge79La22Sn36", "electron_barrier_eV": 0.35, "hole_barrier_eV": 0.31, "interface_energy_J_per_m2": 0.15, "k_mesh": [4, 4, 1], "largest_force_eV_per_angstrom": 0.103, "relaxation_settled": true, "thickest_mixed_layer_angstrom": 1.3, "contact_atoms": 58, "contact_atoms_over_3.6_angstrom_from_the_semiconductors": 45, "structure_from_the_learned_potential": {"lattice_angstrom": [[4.013, 8.027, 0.0], [-8.027, 4.013, 0.0], [1.945, 3.987, 43.486]], "species": ["Sn", "Sn", "Sn", "Sn", "Sn", "Sn", "Sn", "Sn", "La", "La", "La", "La", "Ge", "Ge", "Ge", "La", "Ge", "Ge", "Ge", "Ge", "Ge", "Ge", "Ge", "Ge", "Ge", "Ge", "Ge", "Ge", "Ge", "Ge", "Ge", "Ge", "Ge", "Ge", "Ge", "Ge", "Ge", "Ge", "Ge", "Ge", "Ge", "Ge", "Ge", "Ge", "Ge", "Ge", "Ge", "Ge", "Ge", "Ge", "Ge", "Ge", "Ge", "Ge", "Ge", "Ge", "Ge", "Ge", "Ge", "Ge", "Ge", "Ge", "Ge", "Ge", "Ge", "Ge", "Ge", "Ge", "Ge", "Ge", "Ge", "Ge", "Ge", "Ge", "Ge", "Ge", "Ge", "Ge", "Ge", "Ge", "Ge", "Ge", "Ge", "Ge", "Ge", "Ge", "La", "Ge", "Ge", "Ge", "Ge", "Ge", "Ge", "La", "La", "La", "La", "Sn", "Sn", "Sn", "Sn", "Sn", "Sn", "Sn", "Sn", "La", "La", "La", "La", "Sn", "Sn", "Sn", "Sn", "Sn", "Sn", "Sn", "Sn", "Sn", "Sn", "Sn", "Sn", "La", "La", "La", "La", "Sn", "Sn", "Sn", "Sn", "Sn", "Sn", "Sn", "Sn", "La", "La", "La", "La"], "cartesian_positions_angstrom": [[2.206, 5.441, -14.741], [0.208, 1.428, -14.747], [-3.728, 3.36, -14.494], [-1.734, 7.38, -14.426], [1.137, 3.495, -12.859], [3.118, 7.456, -12.855], [-2.786, 5.354, -12.543], [-0.688, 9.379, -12.566], [-5.912, 4.322, -12.038], [-3.884, 8.472, -11.914], [-1.665, 2.36, -11.544], [0.21, 6.429, -11.575], [-6.56, 6.406, -10.091], [2.712, 6.311, -9.851], [-2.72, 10.299, -9.825], [-3.589, 5.734, -9.285], [-1.939, 8.163, -8.809], [-1.878, 3.27, -8.631], [2.057, 8.503, -8.622], [2.02, 4.233, -8.536], [-6.129, 4.22, -8.48], [0.013, 8.075, -7.256], [-3.918, 8.023, -7.146], [-0.025, 4.014, -7.128], [-3.971, 3.815, -7.083], [3.935, 8.143, -7.038], [-0.018, 9.92, -5.639], [-3.985, 5.96, -5.715], [-4.011, 10.051, -5.707], [0.018, 2.077, -5.619], [-0.028, 6.062, -5.747], [2.007, 6.02, -4.257], [-2.007, 2.007, -4.257], [-2.007, 6.02, -4.257], [-2.007, 10.033, -4.257], [-6.02, 6.02, -4.257], [2.007, 8.027, -2.838], [-2.007, 4.013, -2.838], [-2.007, 8.027, -2.838], [-6.02, 4.013, -2.838], [-6.02, 8.027, -2.838], [-4.013, 8.027, -1.419], [0.0, 0.0, -1.419], [0.0, 4.013, -1.419], [0.0, 8.027, -1.419], [-4.013, 4.013, -1.419], [-4.013, 10.033, 0.0], [0.0, 2.007, 0.0], [0.0, 6.02, 0.0], [0.0, 10.033, 0.0], [-4.013, 6.02, 0.0], [-2.007, 6.02, 1.419], [-2.007, 10.033, 1.419], [-6.02, 6.02, 1.419], [2.007, 6.02, 1.419], [-2.007, 2.007, 1.419], [-2.007, 8.027, 2.838], [-6.02, 4.013, 2.838], [-6.02, 8.027, 2.838], [2.007, 8.027, 2.838], [-2.007, 4.013, 2.838], [0.0, 4.013, 4.257], [0.0, 8.027, 4.257], [-4.013, 4.013, 4.257], [-4.013, 8.027, 4.257], [0.0, 0.0, 4.257], [-0.018, 6.027, 5.679], [-0.006, 10.033, 5.697], [-4.003, 6.014, 5.691], [-4.005, 10.021, 5.673], [-0.009, 2.016, 5.677], [2.003, 6.042, 7.056], [-6.027, 5.948, 7.084], [-2.007, 2.078, 7.122], [-2.018, 9.962, 7.138], [-2.005, 6.034, 7.162], [1.963, 3.995, 8.397], [2.054, 8.069, 8.448], [-6.086, 3.933, 8.531], [-2.042, 4.062, 8.646], [-2.013, 8.002, 8.671], [-0.038, 0.017, 9.982], [-4.224, 8.092, 10.0], [0.186, 8.057, 10.0], [0.121, 3.981, 10.018], [-4.184, 4.023, 10.064], [-2.043, 6.043, 11.287], [0.92, 6.01, 11.402], [-4.542, 10.1, 11.446], [-5.047, 6.124, 11.452], [-3.521, 2.058, 11.457], [0.357, 1.965, 11.492], [-1.446, 9.152, 12.661], [-5.902, 4.287, 13.757], [-3.94, 8.38, 13.981], [-1.795, 2.303, 14.029], [0.193, 6.448, 14.381], [-2.852, 5.332, 14.771], [1.161, 3.346, 15.013], [3.239, 7.384, 15.021], [-0.841, 9.412, 15.257], [-3.83, 3.477, 16.868], [-1.939, 7.308, 16.889], [0.188, 1.354, 16.882], [2.196, 5.373, 16.923], [-4.879, 6.384, 17.881], [-0.839, 4.356, 17.884], [-2.847, 10.394, 17.893], [1.167, 8.408, 17.899], [-2.85, 5.372, 20.333], [1.164, 3.373, 20.336], [-0.844, 9.388, 20.33], [3.171, 7.38, 20.336], [-5.863, 4.378, 20.359], [-1.838, 2.367, 20.354], [-3.85, 8.384, 20.356], [0.158, 6.381, 20.34], [-3.855, 3.382, 22.872], [0.158, 1.369, 22.906], [-1.85, 7.39, 22.889], [2.166, 5.387, 22.885], [-2.855, 10.401, 22.903], [1.161, 8.393, 22.892], [-4.864, 6.392, 22.902], [-0.839, 4.379, 22.897], [-5.857, 4.377, 25.455], [-1.855, 2.369, 25.422], [-3.852, 8.39, 25.466], [0.16, 6.392, 25.424], [-0.851, 9.395, 25.439], [3.177, 7.383, 25.484], [-2.856, 5.381, 25.437], [1.182, 3.368, 25.479], [-2.808, 10.391, 27.939], [1.122, 8.419, 27.898], [-4.814, 6.347, 27.939], [-0.864, 4.386, 27.865]]}, "structure_relaxed_in_r2scan": {"lattice_angstrom": [[4.013, 8.027, 0.0], [-8.027, 4.013, 0.0], [1.906, 3.983, 43.855]], "species": ["Sn", "Sn", "Sn", "Sn", "Sn", "Sn", "Sn", "Sn", "La", "La", "La", "La", "Ge", "Ge", "Ge", "La", "Ge", "Ge", "Ge", "Ge", "Ge", "Ge", "Ge", "Ge", "Ge", "Ge", "Ge", "Ge", "Ge", "Ge", "Ge", "Ge", "Ge", "Ge", "Ge", "Ge", "Ge", "Ge", "Ge", "Ge", "Ge", "Ge", "Ge", "Ge", "Ge", "Ge", "Ge", "Ge", "Ge", "Ge", "Ge", "Ge", "Ge", "Ge", "Ge", "Ge", "Ge", "Ge", "Ge", "Ge", "Ge", "Ge", "Ge", "Ge", "Ge", "Ge", "Ge", "Ge", "Ge", "Ge", "Ge", "Ge", "Ge", "Ge", "Ge", "Ge", "Ge", "Ge", "Ge", "Ge", "Ge", "Ge", "Ge", "Ge", "Ge", "Ge", "La", "Ge", "Ge", "Ge", "Ge", "Ge", "Ge", "La", "La", "La", "La", "Sn", "Sn", "Sn", "Sn", "Sn", "Sn", "Sn", "Sn", "La", "La", "La", "La", "Sn", "Sn", "Sn", "Sn", "Sn", "Sn", "Sn", "Sn", "Sn", "Sn", "Sn", "Sn", "La", "La", "La", "La", "Sn", "Sn", "Sn", "Sn", "Sn", "Sn", "Sn", "Sn", "La", "La", "La", "La"], "cartesian_positions_angstrom": [[2.278, 5.455, -14.839], [0.283, 1.447, -14.795], [-3.652, 3.402, -14.546], [-1.68, 7.395, -14.494], [1.266, 3.48, -12.935], [3.23, 7.447, -12.956], [-2.685, 5.34, -12.572], [-0.562, 9.373, -12.688], [-5.839, 4.313, -12.053], [-3.76, 8.484, -11.943], [-1.571, 2.359, -11.645], [0.354, 6.41, -11.734], [-6.467, 6.435, -10.121], [2.702, 6.304, -9.813], [-2.763, 10.346, -9.811], [-3.527, 5.712, -9.296], [-1.979, 8.213, -8.807], [-1.91, 3.181, -8.645], [2.074, 8.484, -8.514], [1.97, 4.248, -8.491], [-6.126, 4.273, -8.482], [-0.025, 8.059, -7.234], [-3.952, 8.022, -7.146], [-0.063, 3.963, -7.109], [-3.973, 3.809, -7.085], [3.978, 8.118, -6.998], [-0.02, 9.913, -5.638], [-3.981, 5.961, -5.714], [-4.008, 10.029, -5.694], [0.015, 2.051, -5.593], [-0.042, 6.031, -5.745], [2.007, 6.02, -4.257], [-2.007, 2.007, -4.257], [-2.007, 6.02, -4.257], [-2.007, 10.033, -4.257], [-6.02, 6.02, -4.257], [2.007, 8.027, -2.838], [-2.007, 4.013, -2.838], [-2.007, 8.027, -2.838], [-6.02, 4.013, -2.838], [-6.02, 8.027, -2.838], [-4.013, 8.027, -1.419], [0.0, 0.0, -1.419], [0.0, 4.013, -1.419], [0.0, 8.027, -1.419], [-4.013, 4.013, -1.419], [-4.013, 10.033, 0.0], [0.0, 2.007, 0.0], [0.0, 6.02, 0.0], [0.0, 10.033, 0.0], [-4.013, 6.02, 0.0], [-2.007, 6.02, 1.419], [-2.007, 10.033, 1.419], [-6.02, 6.02, 1.419], [2.007, 6.02, 1.419], [-2.007, 2.007, 1.419], [-2.007, 8.027, 2.838], [-6.02, 4.013, 2.838], [-6.02, 8.027, 2.838], [2.007, 8.027, 2.838], [-2.007, 4.013, 2.838], [0.0, 4.013, 4.257], [0.0, 8.027, 4.257], [-4.013, 4.013, 4.257], [-4.013, 8.027, 4.257], [0.0, 0.0, 4.257], [-0.03, 6.032, 5.666], [-0.018, 10.032, 5.685], [-4.02, 6.009, 5.686], [-4.013, 10.023, 5.654], [-0.017, 2.015, 5.662], [1.995, 6.044, 7.02], [-6.049, 5.936, 7.071], [-2.021, 2.055, 7.092], [-2.035, 10.0, 7.108], [-2.018, 6.037, 7.14], [1.945, 3.994, 8.334], [2.047, 8.054, 8.422], [-6.131, 3.935, 8.539], [-2.062, 4.048, 8.591], [-2.06, 8.035, 8.614], [-0.085, -0.004, 10.003], [-4.272, 8.126, 9.946], [0.131, 8.1, 9.9], [0.097, 3.973, 9.926], [-4.192, 4.031, 10.019], [-2.079, 6.065, 11.267], [0.84, 6.034, 11.208], [-4.671, 10.067, 11.477], [-5.045, 6.138, 11.379], [-3.482, 2.06, 11.382], [0.394, 1.985, 11.442], [-1.488, 9.302, 12.569], [-5.734, 4.367, 13.833], [-3.809, 8.401, 14.039], [-1.673, 2.293, 13.946], [0.385, 6.459, 14.205], [-2.668, 5.357, 14.767], [1.251, 3.38, 14.971], [3.392, 7.408, 15.018], [-0.647, 9.367, 15.141], [-3.747, 3.48, 16.769], [-1.812, 7.355, 16.831], [0.271, 1.408, 16.871], [2.273, 5.403, 16.893], [-4.79, 6.421, 17.826], [-0.728, 4.39, 17.808], [-2.764, 10.433, 17.839], [1.292, 8.403, 17.829], [-2.755, 5.412, 20.223], [1.248, 3.408, 20.441], [-0.759, 9.396, 20.229], [3.253, 7.412, 20.434], [-5.899, 4.475, 20.345], [-1.62, 2.336, 20.34], [-3.886, 8.464, 20.358], [0.362, 6.341, 20.355], [-3.765, 3.402, 22.31], [0.247, 1.377, 23.665], [-1.767, 7.397, 22.367], [2.258, 5.408, 23.694], [-2.766, 10.418, 22.97], [1.247, 8.415, 22.986], [-4.784, 6.412, 23.006], [-0.758, 4.396, 23.016], [-5.688, 4.327, 25.677], [-1.913, 2.438, 25.618], [-3.661, 8.358, 25.679], [0.089, 6.478, 25.621], [-0.796, 9.424, 25.56], [3.238, 7.415, 25.799], [-2.808, 5.402, 25.562], [1.226, 3.396, 25.792], [-2.752, 10.392, 28.232], [1.151, 8.435, 28.162], [-4.762, 6.363, 28.204], [-0.852, 4.418, 28.138]]}}], "notes_on_the_results": {"notes": ["the chemical potentials given are in the middle of the range that the two crystals allow; the search could add or remove atoms at those, as if from a reservoir, and the interface energy includes what that gained; had the two crystals been their only source, with pure elements left over, the same cells would give about 1.0 J/m², or less if those elements reacted in turn"]}, "run_times": ["structure search with the learned potential PET-MAD (137 atoms): 850 s on 16 vCPUs (AMD EPYC).", "r²SCAN relaxation in our DFT code (137 atoms): 435 s on 16 vCPUs (AMD EPYC).", "r²SCAN single point in our DFT code (137 atoms): 373 s on 60 vCPUs (AMD EPYC)."]}